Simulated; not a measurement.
{"formula": "Cs2Al2O3F2", "space_group": "C2/m", "property": "refractive index and optical absorption", "method": {"name": "r²SCAN by independent particles, moved to HSE06's gap, without excitons, local fields, phonons or spin–orbit coupling", "program": "dft", "known_error": "In our tests on 54 crystals with direct gaps over 1.2 eV, it missed the refractive index measured below the gap by 3% on average, while Abbe numbers were about a quarter too high, and absorption near the edge was often only half the measured."}, "notes": ["The remaining notes are on the crystal's structure and ground state.", "The gap in r²SCAN is typically 20 to 30% too narrow, by our tests."], "structure": {"cell": {"a": 11.475, "b": 8.616, "c": 6.754, "beta": 90.8}, "sites": [["Cs", "4i", 0.0965, 0, 0.7347], ["Cs", "4i", 0.3494, 0, 0.3421], ["Al", "8j", 0.1271, 0.3078, 0.1263], ["O", "4e", 0.25, 0.25, 0], ["O", "4g", 0, 0.2581, 0], ["O", "4i", 0.3682, 0, 0.7979], ["F", "8j", 0.1263, 0.203, 0.3484]], "relaxed_in": "r²SCAN", "starting_structure": "a guess, made by putting other elements into another crystal's structure, and relaxing or resizing it with learned potentials"}, "values": {"refractive_index_at_long_wavelengths": 1.56, "electronic_permittivity": 2.44, "refractive_index_at_589_nm": 1.57, "refractive_index_at_589_nm_by_polarisation": {"along b": 1.57, "at 19° from a": 1.57, "at 18° from c": 1.58}, "birefringence_at_long_wavelengths": 0.011, "birefringence_at_589_nm": 0.011, "abbe_number": 65, "onset_of_direct_absorption_at_1_per_μm_eV": 6.93, "onset_above_band_gap_eV": 0.94, "onset_of_direct_absorption_at_10_per_μm_eV": 7.71, "direct_absorption_at_589_nm_per_μm": 0, "efficiency_of_an_ideal_solar_cell_0.5_μm_thick_by_direct_absorption_percent": 0.0}, "ground_state": {"method": "r²SCAN", "program": "dft", "energy_above_hull_meV_per_atom": 0, "magnetic_order": "none"}, "notes_on_the_results": {"notes": ["Every transition is moved up by 0.95 eV, which makes the least direct gap 6.00 eV, as in HSE06. That is also its band gap.", "The transition across r²SCAN's least direct gap, at Γ, is weak: its Kane energy 2|p|²/m is 0.05 eV, as a mean over polarisations. The first transition at that point whose mean Kane energy is 1 eV or more lies 0.92 eV higher.", "Direct absorption that is under 1 per μm, but can still matter in a thick piece, begins at the least direct gap of 6.00 eV.", "Some polarisation reaches 1 per μm at 6.86 eV, and at 7.21 eV all of them do, a spread of 0.34 eV. The first polarisation lies at 16° from a and the last at 20° from c, 53° apart.", "Up to 13 eV, the mean ε₂, smoothed by 0.1 eV, has peaks of 2.1 at 8.8 eV and 1.8 at 11.2 eV.", "The onsets share the error of HSE06's gap. In our tests on crystals other than halides to which it gave 4 to 6 eV, HSE06 missed 14 measured band gaps by 0.4 eV on average, nearly always too narrow, and 28 edges of absorption by as much, either way."]}, "run_times": {"this_property": ["HSE06 single point with band energies (18 atoms, 3×3×3 k-mesh, bands at 5 k-points): 26 s on 16 vCPUs (Intel Xeon).", "r²SCAN single point with independent-particle optics (18 atoms, 60 k-points, 122 bands, k·p interpolation between the k-points): 1.9 min on 4 vCPUs (Intel Xeon).", "r²SCAN single point with independent-particle optics (18 atoms, 60 k-points, 1 k-point for the optics, 40 empty bands): 29 s on 4 vCPUs (Intel Xeon).", "Together these used 16 vCPU-minutes."]}}